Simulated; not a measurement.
{"formula": "Y3MgIr2PtZn2", "space_group": "Amm2", "property": "electric field gradients and quadrupole couplings", "method": {"name": "r²SCAN", "program": "dft", "known_error": "These runs use's own PAW data, which differ from the ground state's."}, "notes": ["The gradients are for atoms at rest. Vzz is the tensor's principal value of largest size. A coupling is the size of eQVzz/h, for the isotope's tabulated quadrupole moment Q (Stone, IAEA, INDC(NDS)-0833, 2021). A site's number counts its element's sites in the structure's order.", "Spin–orbit coupling is left out, which can move the gradients at and beside Ir and Pt. In our tests it moved some heavy elements' by next to nothing, and Bi's in Bi₂Se₃ by over half.", "At Y1, Y2, Mg, Pt and Zn, a coarser mesh of k-points may change the gradient by up to a quarter, or by 0.04 × 10²¹ V/m² where it is small.", "We haven't compared a gradient at Pt with measurement, so the known error doesn't cover it."], "caution": "Some of these results are doubtful; see the notes after them.", "values": {"sites": {"Y1": {"Vzz_1e21_V_per_m2": 3.27, "asymmetry": 0.9}, "Y2": {"Vzz_1e21_V_per_m2": 3.24, "asymmetry": 0.96}, "Mg": {"Vzz_1e21_V_per_m2": -0.78, "asymmetry": 0.12, "isotope": "25Mg", "quadrupole_coupling_size_MHz": 3.76, "highest_NQR_line_MHz": 1.12}, "Ir": {"Vzz_1e21_V_per_m2": 20.2, "asymmetry": 0.37, "Vzz_axis": "along a", "isotope": "191Ir", "quadrupole_coupling_size_MHz": 399, "highest_NQR_line_MHz": 204}, "Pt": {"Vzz_1e21_V_per_m2": -14.8, "asymmetry": 0.62}, "Zn": {"Vzz_1e21_V_per_m2": -1.89, "asymmetry": 0.23, "isotope": "67Zn", "quadrupole_coupling_size_MHz": 5.57, "highest_NQR_line_MHz": 1.65}}}, "structure": {"cell": {"a": 3.921, "b": 12.486, "c": 7.193}, "sites": [["Y", "2a", 0, 0, 0], ["Y", "4d", 0, 0.2106, 0.3958], ["Mg", "2b", 0.5, 0, 0.358], ["Ir", "4e", 0.5, 0.1659, 0.1013], ["Pt", "2a", 0, 0, 0.6064], ["Zn", "4e", 0.5, 0.1278, 0.7213]], "relaxed_in": "r²SCAN", "starting_structure": "a calculated one from the Open Quantum Materials Database"}, "ground_state": {"method": "r²SCAN", "program": "dft", "energy_above_hull_meV_per_atom": 8, "magnetic_order": "none"}, "notes_on_the_results": {"notes": ["By Löwdin's projections in the DFT code, Ir's d orbitals hold 8.37 electrons, and dxy + dx²−y² − (dxz + dyz)/2 − dz² is +0.02, with z along the axis of Vzz. These counts move charge from anions to cations, so they compare only between sites with like neighbours, and to about 0.03 electron. A positive imbalance makes Vzz more positive, but uneven p orbitals, which aren't counted, often outweigh it.", "The gradient at Pt is what is left of large parts that cancel.", "The gradient at Ir is less sure than the known error says.", "Where the asymmetry is near 1, Vzz's sign and axis say little."]}, "run_times": {"this_property": ["r²SCAN single point with electric field gradients (9 atoms, 2,304 k-points): 2.6 min on 4 vCPUs (Intel Xeon).", "r²SCAN single point with electric field gradients on a coarser k-mesh as a check (9 atoms, 1,080 k-points): 2.6 min on 4 vCPUs (Intel Xeon).", "r²SCAN single point (9 atoms, 540 k-points): 58 s on 4 vCPUs (AMD EPYC).", "Together these used 25 vCPU-minutes."]}}